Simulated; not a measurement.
{"formula": "SnGeMoO6", "space_group": "P4_2nm", "property": "altermagnetism and spin splitting", "method": {"name": "r²SCAN", "program": "dft", "known_error": "Its classing of a given order agreed with a second analysis for all 137 antiferromagnets in our tests, so it is as sure as the calculated order and structure."}, "notes": ["These values belong to the calculated collinear order, which may well not be the real one, and another order would have others.", "In the calculated order, spins are opposed in half of the Mo–Mo pairs at 4.61 Å and in half at 5.67 Å. The real crystal's pattern can be another.", "The values leave out spin–orbit coupling.", "The remaining notes are on the crystal's structure and ground state.", "r²SCAN can choose the wrong magnetic order, or give one to a crystal that really has none."], "caution": "The crystal's structure or ground state is in some doubt; see the notes after the results.", "structure": {"cell": {"a": 4.611, "c": 9.27}, "sites": [["Sn", "2a", 0, 0, 0], ["Ge", "2a", 0, 0, 0.3343], ["Mo", "2a", 0, 0, 0.6681], ["O", "4c", 0.1869, 0.1869, 0.4921], ["O", "4c", 0.1931, 0.1931, 0.177], ["O", "4c", 0.2079, 0.2079, 0.832]], "relaxed_in": "r²SCAN", "starting_structure": "a calculated one from the Alexandria database"}, "values": {"is_altermagnet": false, "largest_spin_moment_within_a_sphere_μB": 1.06, "best_other_order_less_best_altermagnet_meV_per_magnetic_atom": -6.0}, "ground_state": {"method": "r²SCAN", "program": "dft", "energy_above_hull_meV_per_atom": 84, "magnetic_order": "antiferromagnetic"}, "notes_on_the_results": {"notes": ["It isn't an altermagnet, since a translation takes one spin's atoms to the other's, which makes the two spins' bands the same at every k-point. Of the orders that were searched, the best altermagnet lies 6 meV per Mo higher. That compares the best order of each sort on the structure and k-points of the search's rougher runs, and so leaves out what each gains by relaxing.", "The remaining notes are on the crystal's structure and ground state.", "In its magnetic order, a distortion strains the crystal by up to 0.6% and shifts atoms by up to 0.02 Å, which is averaged out in the structure that is given.", "Without a U, the gap in r²SCAN of a compound with moments on an open d shell can be several times too narrow."]}}